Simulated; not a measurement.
{"formula": "RbCuFeBr5", "space_group": "P1", "property": "relaxed structure and formation energy", "method": {"name": "r²SCAN+U+rVV10 (U = 2.5 eV on Fe)", "program": "dft", "known_error": "On oxides and halides with a U in our tests, it missed measured formation enthalpies by 0.03 eV per atom and volumes by 2% on average. Its competing phases and elements may have used any of our builds. Put on one zero, their energies agreed within 0.13 meV per atom in nine of ten, but about one magnetic run in fifty ended in another state."}, "notes": ["A learned potential took the relaxation's first steps, and DFT finished it. No distortion of lower symmetry was looked for, except any that an order of spins or orbitals brings, so the crystal may be unstable against one.", "The hull is built from a list of measured and predicted phases of these elements, in the same method. Most of those were relaxed by a learned potential and then loosely by DFT, which in a few left the potential's cell as it was.", "The energies of the metals with a U, and of O₂, F₂ and Cl₂, each have a shift that is fitted to measured formation enthalpies.", "A label such as Rb1 counts that element's sites, in the structure's order.", "The formation energy is relative to bcc Rb, fcc Cu, Fe's fitted energy and solid Br₂.", "Our list of phases has no other structure of this formula, so none was compared.", "r²SCAN binds monovalent Cu in halides too weakly against divalent Cu and the metal, by 0.3 to 0.5 eV for each Cu atom in our tests against measurement. So it makes the real CuCl, CuBr and CuI unstable, and halides with less Cu too stable.", "Its gap is called direct or indirect in the zone of the magnetic cell, which is twice as large as the crystal's primitive cell and folds its bands.", "r²SCAN+U+rVV10 can choose the wrong magnetic order, or give one to a crystal that really has none."], "caution": "Some of these results are doubtful; see the notes after them.", "values": {"formation_energy_eV_per_atom": -0.937, "energy_above_hull_meV_per_atom": 53, "band_gap_eV": 0.51, "gap_is_direct": false, "least_direct_gap_eV": 0.56, "density_g_per_cm3": 4.19, "volume_Å3_per_atom": 29.94, "magnetic_order": "antiferromagnetic", "kind_of_order_is_decided_in_this_method": false, "net_moment_μB_per_formula_unit": 0.0, "dimensions_of_bonding": 3, "is_polar": true, "nearest_neighbours_Å": {"Fe–Br": 2.4, "Cu–Br": 2.41, "Rb–Br": 3.39}, "neighbours": {"Rb1 and Rb2": "9 Br at 3.39 to 3.71 Å", "Cu1": "6 Br (4 at 2.42 to 2.47 and 2 at 2.95 to 3.14 Å) [CuBr₆ octahedron, uneven bonds, angles 83 to 96°]", "Cu2": "6 Br (4 at 2.41 to 2.49 and 2 at 3.09 to 3.20 Å) [CuBr₆ octahedron, uneven bonds, angles 84 to 97°]", "Fe1 and Fe2": "4 Br at 2.40 to 2.49 Å [FeBr₄ tetrahedron, angles 104 to 117°]", "Br1, Br2, Br4 and Br9": "1 Fe at 2.40 to 2.43 Å, 1 Cu at 2.95 to 3.20 Å and 2 Rb at 3.42 to 3.69 Å", "Br3, Br6, Br7 and Br10": "1 Fe at 2.44 to 2.49 Å, 1 Cu at 2.46 to 2.49 Å (Fe–Br–Cu 118 to 123°) and 2 Rb at 3.39 to 3.71 Å", "Br5 and Br8": "2 Cu at 2.41 to 2.43 Å (135 to 138° apart) and 1 Rb at 3.44 to 3.47 Å"}, "lowest_mixture_of_other_formulas": [{"formula": "RbFeBr3", "space_group": "P6_3/mmc", "share_of_atoms": 0.625, "formation_energy_eV_per_atom": -1.331, "structure_is_by_analogy": true}, {"formula": "CuBr2", "space_group": "C2/m", "share_of_atoms": 0.375, "formation_energy_eV_per_atom": -0.422, "structure_is_from": "the Materials Project"}], "energy_above_that_mixture_meV_per_atom": 53}, "structure": {"cell": {"a": 7.498, "b": 7.697, "c": 8.996, "alpha": 100.19, "beta": 101.32, "gamma": 104.37}, "sites": [["Rb", "1a", 0, 0, 0], ["Rb", "1a", 0.3085, 0.7212, 0.4712], ["Cu", "1a", 0.6454, 0.3535, 0.7344], ["Cu", "1a", 0.6587, 0.3672, 0.2349], ["Fe", "1a", 0.3467, 0.6574, 0.9691], ["Fe", "1a", 0.9675, 0.0638, 0.502], ["Br", "1a", 0.0598, 0.6034, 0.771], ["Br", "1a", 0.2557, 0.1222, 0.704], ["Br", "1a", 0.3564, 0.4211, 0.1193], ["Br", "1a", 0.4245, 0.9403, 0.1654], ["Br", "1a", 0.5468, 0.3886, 0.4701], ["Br", "1a", 0.5877, 0.6519, 0.822], ["Br", "1a", 0.7196, 0.0628, 0.6466], ["Br", "1a", 0.7669, 0.3321, 0.9988], ["Br", "1a", 0.8848, 0.7793, 0.3016], ["Br", "1a", 0.9589, 0.305, 0.3519]], "relaxed_in": "r²SCAN+U+rVV10 (U = 2.5 eV on Fe)", "before_relaxation": {"source": "a calculated one from the Alexandria database", "space_group": "C2/c", "cell": {"a": 9.962, "b": 12.744, "c": 8.851, "beta": 106.59}, "sites": [["Rb", "4e", 0, 0.346, 0.25], ["Cu", "4a", 0, 0, 0], ["Fe", "4e", 0, 0.6912, 0.25], ["Br", "4e", 0, 0.068, 0.25], ["Br", "8f", 0.1185, 0.1957, 0.6168], ["Br", "8f", 0.1606, 0.4151, 0.9365]]}}, "notes_on_the_results": {"notes": ["The lowest orders lie so close that the rougher and the final runs rank them differently, so the kind of order isn't decided.", "The crystal's relaxation began in space group C2/c with 16 atoms in the primitive cell, and didn't keep that symmetry.", "Through its 6 Br, each Cu shares corners with 2 Cu (Cu–Br–Cu 135 to 138°) and 4 Fe. Through its 4 Br, each Fe shares corners with 4 Cu. That count leaves out Rb.", "Occupations of the d shells' natural orbitals, out of 1 for each spin, with U = 2.5 eV on Fe: Fe2, majority 1.00 × 4, 0.99 and minority 0.96, 0.12, 0.11, 0.07, 0.05; Fe1, majority 1.00 × 4, 0.99 and minority 0.84, 0.15, 0.12, 0.08, 0.06.", "The electrons with a U may settle in several states, and this is the lowest that a search found in this cell.", "The crystal has moments on Cu, which has no U, and in our tests on such compounds the gap in r²SCAN+U+rVV10 was typically a third of HSE06's."]}, "run_times": {"relaxation_and_ground_state": ["The learned potential PET-OMat, first guess at the structure, which DFT may not use (16 atoms): 10 s on 4 vCPUs (AMD EPYC).", "r²SCAN+U+rVV10 single point, 3 runs (16 atoms): from 20 s (45 k-points, light settings) to 48 s (18 k-points, spin-polarised) on 4 vCPUs (Intel Xeon), summing to 1.9 min.", "r²SCAN+U+rVV10 single point, 28 runs (spin-polarised): from 13 s (16 atoms, 3×3×3 k-mesh) to 3.0 min (32 atoms, 48 k-points) on 16 vCPUs (Intel Xeon), summing to 22 min.", "r²SCAN+U+rVV10 search for the lowest filling of the orbitals, 2 runs (16 atoms, spin-polarised, light settings): 4.3 min (8 k-points) and 4.6 min (9 k-points) on 4 vCPUs (Intel Xeon).", "r²SCAN+U+rVV10 search for the lowest filling of the orbitals (32 atoms, 4 k-points, spin-polarised, light settings): 83 s on 16 vCPUs (Intel Xeon).", "r²SCAN+U+rVV10 relaxation, 6 runs (spin-polarised): from 36 s (16 atoms, 45 k-points, 2 steps) to 4.8 min (32 atoms, 24 k-points, 10 steps) on 16 vCPUs (Intel Xeon), summing to 11 min.", "r²SCAN+U+rVV10 single point, 9 runs (spin-polarised, light settings): from 50 s (16 atoms, 45 k-points) to 8.9 min (64 atoms, 12 k-points) on 16 vCPUs (Intel Xeon), summing to 35 min.", "r²SCAN+U+rVV10 single point with band energies, 2 runs (32 atoms, 48 k-points, spin-polarised): 3.4 min (bands at 68 k-points) and 5.5 min (bands at 116 k-points) on 16 vCPUs (Intel Xeon).", "Together these used 22 vCPU-hours."]}}